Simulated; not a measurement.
{"formula": "NiS", "space_group": "P6_3/mmc", "property": "the elastic constants, and the bulk, shear and Young's moduli, in a hybrid", "method": {"name": "small strains in a hybrid, starting from the crystal as relaxed in r²SCANh", "program": "dft", "run_in": "r²SCANh", "as_run": ["The DFT code strained the relaxed crystal in r²SCANh. Its stresses aren't corrected for its coarse k-mesh, since r²SCAN may not hold this insulator's state."], "in_general": "The crystal is strained slightly along each independent direction, in the hybrid that relaxed it and its own magnetic order. Each cell's atoms are relaxed on a coarse k-mesh, and r²SCAN's change of stress on a fine one corrects for that, except in a magnetic or correlated insulator, or where a strain nearly closes r²SCAN's gap. The moduli are Hill's means at 0 K. The DFT code relaxes the crystal and each strained cell's atoms, and gives the stresses. Our own scripts combine them and fit the constants."}, "notes": ["The DFT code strained the relaxed crystal in r²SCANh. Its stresses aren't corrected for its coarse k-mesh, since r²SCAN may not hold this insulator's state."], "structure": {"cell": {"a": 3.478, "c": 5.5}, "sites": [["Ni", "2a", 0, 0, 0], ["S", "2c", "1/3", "2/3", 0.25]], "relaxed_in": "r²SCANh", "starting_structure": "a measured one from the Crystallography Open Database"}, "values": {"bulk_modulus_in_GPa": 111, "shear_modulus_in_GPa": 54, "Young's_modulus_in_GPa": 140}, "notes_on_the_results": {"notes": ["Elastic constants in GPa (atoms relaxed under strains of about 1%, x along a and y in the plane of a and b): C₁₁ = 195, C₁₂ = 77.2, C₁₃ = 68.6, C₃₃ = 186, C₄₄ = 46.9.", "A polycrystal, by Hill's mean: bulk modulus 111 GPa, shear modulus 54.2 GPa, Young's modulus 140 GPa, Poisson's ratio 0.29."]}, "run_times": {"this_calculation": ["r²SCANh relaxation in a fixed cell for the elastic constants, 5 runs (4 atoms, 196 k-points, spin-polarised): from 8 s (1 step) to 19 s (3 steps) on 16 vCPUs, summing to 73 s."]}}